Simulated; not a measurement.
{"formula": "ScMgAg", "space_group": "I4mm", "property": "orbital make-up of the electronic states", "method": {"name": "r²SCAN, with Löwdin's projections of the states", "program": "our DFT code", "known_error": "In our tests on 61 crystals, our DFT code and VASP agreed within 0.05 eV on a centre and 1 point on a share nine times in ten, but another choice of orbitals often changes a share by 10 to 60% of itself, and typically moves a centre by 0.1 eV, or by 0.3 for an early metal's d and 0.7 for a metal's p."}, "notes": ["Our DFT code projects the states on free atoms' orbitals, made orthogonal by Löwdin's method, and our own script averages over energy, so counts and shares are approximate.", "A shell's centre is the mean energy of the middle 80% of its filled states, over all its element's atoms, and its marks are the means around their 10% and 90% points. Its count includes its share of the bonds, so a formally empty shell has one too.", "Energies are from the Fermi level, and states are counted down to −12 eV, or −17 for Sc 3d. A shell may have gaps between its marks, so its centre is a mean and needn't be a level. Weight in a distant band can pull a mark far out, and the centre too.", "Densities of states are of both spins, and are converged to about 5%, except beside narrow peaks and in dips. Those at the Fermi level are averaged over about 0.1 eV, so beside a steep edge they take in its tail.", "The rest of the states lies in shells that aren't named, such as most elements' outer s, or in no orbital, as between the atoms. Most metals' empty p shells aren't projected on, so their neighbours' counts and shares take in part of that weight.", "The d shell of Sc is wide enough to take in part of the neighbours' states, so its weight in the filled states and at the Fermi level can be too high."], "structure": {"cell": {"a": 3.281, "c": 11.487}, "sites": [["Sc", "2a", 0, 0, 0], ["Mg", "2a", 0, 0, 0.3012], ["Ag", "2a", 0, 0, 0.6566]], "relaxed_in": "r²SCAN", "starting_structure": "a calculated one from the Alexandria database"}, "values": {"filled_shells": {"Sc 3d": {"electrons_per_atom": 2.0, "centre_eV": -1.29, "lower_mark_eV": -4.4, "upper_mark_eV": -0.2}, "Ag 4d": {"electrons_per_atom": 9.8, "centre_eV": -5.35, "lower_mark_eV": -5.8, "upper_mark_eV": -4.8}}, "states_at_the_fermi_level_per_eV_per_atom": 0.68, "mean_states_per_eV_per_atom_in_ranges_from_the_fermi_level": {"−1.5 to 0 eV": 0.54, "−0.3 to 0 eV": 0.66, "0 to 0.3 eV": 0.89, "0 to 1.5 eV": 0.82}, "shares_at_the_fermi_level_percent": {"Sc 3d": 64, "Ag 4d": 3, "the rest": 33}, "states_at_the_fermi_level_per_eV_per_atom_of_its_element": {"Sc 3d": 1.31, "Ag 4d": 0.054}}, "ground_state": {"method": "r²SCAN", "program": "our DFT code", "energy_above_hull_meV_per_atom": 37, "magnetic_order": "none"}, "notes_on_the_results": {"notes": ["Within 1.5 eV of the Fermi level the density of states, per eV and atom and averaged over about 0.1 eV, is highest (1.26) at +0.35 eV. It stays above half of that from −0.28 to +1.28 eV. Within 1.5 eV of the Fermi level it is lowest (0.42) at +1.45 eV.", "The remaining notes are on the crystal's structure and ground state.", "Another structure of this formula, one built by analogy with a form of YMgAg, in space group P-62m, lies 30 meV per atom below the crystal."]}, "run_times": {"this_property": ["Our DFT code, r²SCAN single point with density of states (3 atoms, 11×11×11 k-mesh, 21×21×21 k-mesh for the density of states): 24 s on 4 vCPUs (AMD EPYC)."]}}